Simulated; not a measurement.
{"formula": "Sr2Sn", "space_group": "Pnma", "property": "vacancy", "of": {"defect": "Sn vacancy", "charge": 0}, "method": {"name": "r²SCAN supercell, relaxed in a fixed cell", "program": "dft", "known_error": "In 25 pure metals the vacancy's energy was 0.3 eV from the measured one on average and up to 1.1 eV off, and five vacancies other than O's in compounds with a gap were 0.2 to 1.1 eV too low; no alloy or metallic compound was checked, and of magnetic compounds only two oxides, whose O vacancies were 0.3 and 0.9 eV too high."}, "notes": ["It is in a supercell of 72 atoms that repeats every 13.2 Å.", "In the compound the chemical potential of Sn is at most its element's, and wherever it is lower, the vacancy costs less by as much.", "Only the neutral defect was calculated, though in a crystal with a gap a charged one may cost less.", "The values leave out spin–orbit coupling."], "caution": "The crystal's structure or ground state is in some doubt; see the notes after the results.", "values": {"formation_energy_with_its_atom_put_in_its_element_eV": 3.1, "the_same_with_no_atom_moved_eV": 3.35, "element_as": "grey Sn (space group Fd-3m)", "change_of_net_moment_muB": 1.9}, "structure": {"cell": {"a": 8.462, "b": 5.377, "c": 10.102}, "sites": [["Sr", "4c", 0.0205, 0.25, 0.1793], ["Sr", "4c", 0.1544, 0.25, 0.5745], ["Sn", "4c", 0.2518, 0.25, 0.8941]], "relaxed_in": "r²SCAN", "starting_structure": "a measured one from the Crystallography Open Database"}, "ground_state": {"method": "r²SCAN", "program": "dft", "energy_above_hull_meV_per_atom": 0, "magnetic_order": "none"}, "notes_on_the_results": {"notes": ["Relaxing moves the nearest atoms: 9 Sr by between 0.23 Å inwards and 0.23 Å outwards.", "The crystal's gap in r²SCAN is 0.52 eV, and the vacancy leaves 2.0 electrons in it, about 0.3 eV above the valence band (from 0.2 to 0.9 eV in this cell). In so small a cell, the vacancy's energy can lie 0.5 eV from a lone one's.", "A learned potential (PET-OMat) gave DFT its first guess, and found no other low minimum by pushing the atoms around this vacancy.", "The remaining notes are on the crystal's structure and ground state.", "Learned potentials relaxed some other structures of this formula and put them higher, and DFT didn't calculate them, so one may still be lower.", "At its size, the gap in r²SCAN is typically 20 to 40% too narrow, by our tests, and can be under half the real one."]}, "run_times": {"this_property": ["The learned potential PET-OMat, relaxations of a supercell with a vacancy (71 atoms, 1 defect position): 40 s on 16 vCPUs (AMD EPYC).", "r²SCAN relaxation in a fixed cell, 3 runs (4 k-points): from 41 s (72 atoms, 4 steps) to 2.2 min (71 atoms, spin-polarised, 5 steps) on 16 vCPUs (AMD EPYC), summing to 3.6 min.", "r²SCAN single point, 6 runs (71 atoms, spin-polarised): from 63 s (4 k-points) to 2.7 min (16 k-points) on 16 vCPUs (AMD EPYC), summing to 9.3 min.", "r²SCAN single point, 2 runs (12 atoms): 5 s (24 k-points) and 22 s (96 k-points) on 4 vCPUs (Intel Xeon).", "Together these used 3.7 vCPU-hours.", "Its runs, timed or not, include those on the perfect crystal, but not any shared ones behind its element's energy."]}}